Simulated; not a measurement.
{"formula": "Ag2InBSe4", "space_group": "I-4", "property": "refractive index and optical absorption", "method": {"name": "r²SCAN by independent particles, moved to HSE06's gap, without excitons, local fields, phonons or spin–orbit coupling", "program": "dft", "known_error": "In our tests on 54 crystals with direct gaps over 1.2 eV, it missed the refractive index measured below the gap by 3% on average, while Abbe numbers were about a quarter too high, and absorption near the edge was often only half the measured."}, "notes": ["The onsets share the error of HSE06's gap. In our tests on 80 compounds of Cu or Ag, HSE06 missed the measured gap by 0.35 eV on average, and was usually too narrow.", "The remaining notes are on the crystal's structure and ground state.", "r²SCAN puts Cu's and Ag's filled d levels too high, so such a compound's gap is typically 0.6 to 1.1 eV too narrow, and can close."], "caution": "Some of these results are doubtful; see the notes after them.", "values": {"refractive_index_at_long_wavelengths": 2.75, "electronic_permittivity": 7.59, "refractive_index_at_589_nm": 3.12, "refractive_index_at_589_nm_by_polarisation": {"across c": 3.14, "along c": 3.09}, "birefringence_at_long_wavelengths": 0.025, "birefringence_at_589_nm": 0.054, "abbe_number": null, "onset_of_direct_absorption_at_1_per_μm_eV": 1.74, "onset_above_band_gap_eV": 0.23, "onset_of_direct_absorption_at_10_per_μm_eV": 2.71, "direct_absorption_at_589_nm_per_μm": 4.3, "efficiency_of_an_ideal_solar_cell_0.5_μm_thick_by_direct_absorption_percent": 24.4}, "structure": {"cell": {"a": 5.925, "c": 10.703}, "sites": [["Ag", "2a", 0, 0, 0], ["Ag", "2c", 0, 0.5, 0.25], ["In", "2b", 0, 0, 0.5], ["B", "2d", 0, 0.5, 0.75], ["Se", "8g", 0.2073, 0.2939, 0.8573]], "relaxed_in": "r²SCAN", "starting_structure": "a calculated one, made by putting other elements into a structure from the Materials Project or the Crystallography Open Database and relaxing it with the learned potential PET-OMat"}, "ground_state": {"method": "r²SCAN", "program": "dft", "energy_above_hull_meV_per_atom": 32, "magnetic_order": "none"}, "notes_on_the_results": {"notes": ["Every transition is moved up by 0.54 eV, which makes the least direct gap 1.63 eV, as in HSE06. The band gap in HSE06 is 1.51 eV, and without phonons nothing is absorbed between the two.", "The transition across r²SCAN's least direct gap, at Γ, is allowed: its Kane energy 2|p|²/m is 2.7 eV, as a mean over polarisations (0.00 across c and 8.1 along c). Another strong transition lies only 0.12 eV higher, and isn't counted.", "Some polarisation reaches 1 per μm at 1.65 eV, and at 1.78 eV all of them do, a spread of 0.12 eV. By axis, it is first reached at 1.78 eV across c and 1.65 eV along c.", "Up to 9 eV, the mean ε₂, smoothed, has peaks of 7.8 at 3.0 eV, 7.6 at 4.3 eV, 8.4 at 5.6 eV and 8.2 at 6.2 eV.", "Light of 589 nm lies above the direct gap, so the index there is the real part of a complex one, which we haven't tested and which can change fast with the wavelength. The mean index rises by 0.2118 from 656 to 486 nm, for an Abbe number of 10.0, which doesn't count, since the crystal absorbs at or near those wavelengths.", "Sunlight (AM1.5G) offers 28.6 mA/cm² above the band gap of 1.51 eV, of which a film 500 nm thick on a mirror, with no reflection at its front, absorbs 21.9. With only the radiative loss of a perfect absorber with that gap, a film's efficiency would be 24.4%."]}, "run_times": {"this_property": ["HSE06 single point with band energies (8 atoms, 75 k-points, bands at 1 k-point): 46 s on 16 vCPUs (AMD EPYC).", "r²SCAN single point with independent-particle optics, 2 runs (8 atoms, 6×6×6 k-mesh): 13 s (1 k-point for the optics, 13 empty bands) and 4.0 min (36 empty bands) on 4 vCPUs (AMD EPYC).", "Together these used 29 vCPU-minutes."]}}